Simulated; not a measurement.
{"formula": "HfNiIrGa", "space_group": "F-43m", "property": "plasma frequency and Fermi velocity", "method": {"name": "r²SCAN", "program": "The DFT code and BoltzTraP2 26.3.1", "known_error": "In our tests on 28 metals, its plasma frequencies missed the measured ones by 13% in the median and were mostly too high, most of all in the magnets Fe and FeSn, at 1.7 and 2.6 times the measured."}, "notes": ["BoltzTraP2 interpolated the bands from 1248 irreducible k-points. The sums over the Fermi surface are at 300 K, without spin–orbit coupling, averaged over magnetic domains. The plasma frequency is Drude's, unscreened. All electrons are taken to have one mean free path λ, which isn't calculated. Correlations that make electrons heavier are left out.", "These are the figures of the magnetic order that is given, and can change much with that order.", "The remaining notes are on the crystal's structure and ground state.", "r²SCAN can give a metal moments that are too large, or that the real one lacks, and can choose the wrong order."], "caution": "Some of these results are doubtful; see the notes after them.", "structure": {"cell": {"a": 6.197}, "sites": [["Hf", "4a", 0, 0, 0], ["Ni", "4c", 0.25, 0.25, 0.25], ["Ir", "4d", 0.75, 0.75, 0.75], ["Ga", "4b", 0.5, 0.5, 0.5]], "relaxed_in": "r²SCAN", "starting_structure": "a calculated one from the Alexandria database"}, "values": {"plasma_frequency_eV": 1.17, "rms_fermi_velocity_1e5_m_per_s": 2.41, "resistivity_times_mean_free_path_1e-16_ohm_m2": 100}, "ground_state": {"method": "r²SCAN", "program": "dft", "energy_above_hull_meV_per_atom": 56, "magnetic_order": "antiferromagnetic"}, "notes_on_the_results": {"notes": ["On their own k-mesh, these sums have 0.13 states per eV and atom at the Fermi level.", "In this method it has few carriers, whose number rests on a slight overlap of the bands, so these figures are only rough.", "The remaining notes are on the crystal's structure and ground state.", "Spin–orbit coupling takes the ground state's density of states at the Fermi level from 0.16 to 0.22 per eV per atom."]}, "run_times": {"this_property": ["r²SCAN single point with band energies, 8 runs (8 atoms, 2,048 k-points, spin-polarised): from 32 s (bands at 88 k-points) to 2.4 min (bands at 320 k-points) on 16 vCPUs (Intel Xeon), summing to 9.9 min.", "BoltzTraP2, band interpolation and Boltzmann transport, 4 runs (8 atoms, 10 bands): from 4 s (88 irreducible k-points) to 12 s (1,248 irreducible k-points) on 4 vCPUs (Intel Xeon), summing to 27 s.", "Together these used 2.7 vCPU-hours."]}}